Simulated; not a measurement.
{"formula": "RbCoInF6", "space_group": "C2/c", "property": "band gap", "method": {"name": "HSE06, without phonons or spin–orbit coupling", "program": "dft", "known_error": "In our tests on 44 magnetic insulators of 3d metals, HSE06 missed the measured gap, mostly an edge of absorption, by 0.7 eV on average, and was usually too wide."}, "notes": ["Excitations within a partly filled d shell can absorb light far below this gap.", "HSE06 with spin–orbit coupling isn't set up here for magnets.", "Spin–orbit coupling, which is left out, may change this gap.", "The remaining notes are on the crystal's structure and ground state.", "r²SCAN+U can choose the wrong magnetic order, or give one to a crystal that really has none.", "With a U, an order of the d orbitals can distort a crystal far more than it really does."], "structure": {"cell": {"a": 10.68, "b": 10.855, "c": 7.417, "beta": 133.61}, "sites": [["Rb", "4e", 0, 0.3169, 0.25], ["Co", "4a", 0, 0, 0], ["In", "4c", 0.25, 0.25, 0], ["F", "4e", 0, 0.0588, 0.25], ["F", "4e", 0, 0.6727, 0.25], ["F", "8f", 0.1865, 0.1338, 0.1465], ["F", "8f", 0.1881, 0.1311, 0.7317]], "relaxed_in": "r²SCAN+U (U = 2.3 eV on Co)", "starting_structure": "a calculated one from the Alexandria database"}, "values": {"band_gap_eV": 3.62, "gap_type": "direct", "valence_top_at": "Γ", "conduction_bottom_at": "Γ", "least_direct_gap_eV": 3.62, "band_gap_with_spin_orbit_eV": null, "sizes_of_the_largest_moments_within_atomic_spheres_μB": {"Co": 2.62}}, "ground_state": {"method": "r²SCAN+U", "program": "dft", "energy_above_hull_meV_per_atom": 33, "band_gap_eV": 2.8, "magnetic_order": "antiferromagnetic"}, "notes_on_the_results": {"notes": ["The remaining notes are on the crystal's structure and ground state.", "The crystal's structure is within 0.1 Å of space group Imma.", "The crystal's relaxation began in space group Imma with 18 atoms in the primitive cell, and didn't keep that symmetry."]}, "run_times": {"this_property": ["HSE06 single point with band energies (18 atoms, 3×3×3 k-mesh, bands at 6 k-points, spin-polarised): 2.8 min on 16 vCPUs (Intel Xeon)."]}}